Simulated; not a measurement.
{"formula": "MgZrP", "space_group": "P4/nmm", "property": "optical response and colour of a metal", "method": {"name": "r²SCAN", "program": "dft", "known_error": "In our tests on 21 metals, its reflectance near 633 nm missed the measured one by 4 percentage points in the median, but by 19 to 28 in copper, TiN and AuAl₂, and in an earlier test by 38 in VN."}, "notes": ["The spectrum is that of independent particles, without local fields or spin–orbit coupling. The free electrons' damping isn't calculated, but taken as 0.1 eV. The transitions between bands are smeared by 0.1 eV, and their lifetimes, which would smooth peaks and dips, are left out.", "A reflectance is a flat surface's at normal incidence, and the colour is that of its mirror reflection in daylight. They and ε are means over polarisations. The film is free-standing and has that mean ε, and the sunlight is AM1.5G. The sphere is far smaller than the wavelength, and a value for a range is a mean over photon energy.", "The lowest plasmon is taken as the first energy at which ε₁ rises through zero with an ε₂ under 2, or under 5 if that zero is sharp. The strongest peak of energy loss can lie far higher. Over 8 eV ε₁ often grazes zero, so the plasmon can be many eV wide, and another zero could have counted. Its energy hasn't been tested against measurement."], "structure": {"origin_choice": 2, "cell": {"a": 4.084, "c": 6.869}, "sites": [["Mg", "2c", 0.25, 0.25, 0.3514], ["Zr", "2a", 0.75, 0.25, 0], ["P", "2c", 0.25, 0.25, 0.7248]], "relaxed_in": "r²SCAN", "starting_structure": "a guess, made by putting other elements into a known structure and scaling its cell"}, "values": {"unscreened_plasma_energy_of_free_electrons_eV": 3.46, "least_unscreened_plasma_energy_over_polarisations_eV": 0.59, "polarisation_of_plasmon_and_onset": "across c", "lowest_plasmon_eV": 16.99, "interband_onset_eV": null, "reflectance_percent": {"450 nm": 44, "550 nm": 39, "633 nm": 37, "650 nm": 36}, "permittivity_at_633_nm": {"ε1": 14, "ε2": 7.0}, "interband_ε2": {"0.5 eV": 1.7, "0.75 eV": 1.9, "1 eV": 2.7, "1.25 eV": 3.4, "1.5 eV": 6.6, "2 eV": 7.6, "3 eV": 14, "5 eV": 13}, "colour_CIELAB": {"L*": 69, "a*": 1, "b*": -4, "C*": 4}, "sunlight_absorbed_by_an_opaque_piece_percent": 60, "daylight_through_a_10_nm_film_percent": 35, "width_of_hyperbolic_range_eV": 0.59, "absorption_of_a_small_sphere_in_water_um2_per_um3": {"400 to 700 nm": 7.7, "700 to 1350 nm": 5.2}, "mean_interband_ε2_from_800_to_2500_nm": 3.2}, "ground_state": {"method": "r²SCAN", "program": "dft", "energy_above_hull_meV_per_atom": 219, "magnetic_order": "none"}, "notes_on_the_results": {"notes": ["The free electrons' plasma energy is 3.46 eV (4.2 across c and 0.6 along c). The plasmon is given for light polarised across c, where the crystal conducts best. That polarisation's ε₁ first rises through zero at 1.01 eV, but with an ε₂ of 4.1 that is too damped to count as a plasmon. With such a loss a zero counts only if its width is under a fifth of its energy, and this one's width is 0.21 eV, which depends on the assumed damping. The lowest zero that is sharp, or has little loss, is the plasmon at 16.99 eV.", "Up to 8 eV, the mean ε₂ of the transitions between bands has local peaks of 16 at 2.8 eV and 18 at 4.2 eV. For light polarised across c, the ε₂ of the transitions between bands is already over 1 at 0.3 eV, the lowest energy that is looked at, so no onset is given. A clear window, in which it stays under 1 just above the plasmon, is looked for only where the plasmon lies under 5 eV.", "Between 0.5 and 5 eV, a small sphere of it in water absorbs with its most prominent peak at 0.94 eV, where its cross-section for each volume is 15 μm² per μm³ and ε is −2.9 + 4.6i for the polarisation that absorbs most. By 5 eV that cross-section has risen further, to 40. The sphere's plasmon needs ε₁ near −3.5 and a small ε₂.", "From 0.3 eV, the lowest energy that is looked at, to 0.89 eV the crystal is hyperbolic: ε₁ is negative for one polarisation and positive for another, and in both larger in size than ε₂. The loss matters least at 0.46 eV, where ε is −62 + 19i across c and 12 + 0.80i along c. Its upper end is set by the negative ε₁, and just beyond it ε is −4.8 + 4.9i across c."]}, "run_times": {"this_property": ["r²SCAN single point with independent-particle optics (6 atoms, 512 k-points, 72 bands, k·p interpolation between the k-points): 53 s on 4 vCPUs (AMD EPYC)."]}}